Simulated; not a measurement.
{"formula": "SiO2", "space_group": "Cmc2_1", "property": "Seebeck coefficient against doping and temperature", "of": {"carriers": "electrons"}, "method": {"name": "Boltzmann equation at a constant relaxation time, on r²SCAN's bands with spin–orbit coupling", "program": "The DFT code and BoltzTraP2 26.3.1", "known_error": "In our only tests with gaps over 1 eV in r²SCAN, on three oxides and TiCoSb, whose gaps reach 2.2 eV, it fell short of all 14 measured coefficients, typically by a third. Our checks add no k-points between the lines that a note describes, so a value can occasionally be off by several times what they show, above all where many bands cross near an edge, as in a supercell."}, "notes": ["Each mass is that of one parabolic band with as many electrons and the same conductivity or Seebeck coefficient.", "The values without an axis are for grains of all orientations side by side.", "While one sign of carrier conducts, the coefficient depends on how the relaxation time changes with energy, and not on its length. The second set of values has scattering in proportion to the density of states, which in doped crystals missed measurements by more, nearly always falling short, and sometimes had the wrong sign.", "The highest power factor is sought among the dopings of 10¹⁷ to 10²¹ per cm³ that give the coefficient the carriers' own sign, and leave the Fermi level within 0.5 eV of the gap.", "Doping only moves the Fermi level in the static crystal's bands, which is crude at 10²¹ per cm³. Phonon drag and polarons are left out, and whether the crystal can be so doped or so heated isn't calculated.", "The remaining notes are on the crystal's structure and ground state.", "The gap in r²SCAN is typically 20 to 30% too narrow, by our tests."], "caution": "Some of these results are doubtful; see the notes after them.", "structure": {"cell": {"a": 14.031, "b": 17.374, "c": 5.054}, "sites": [["Si", "4a", 0, 0.1218, 0], ["Si", "4a", 0, 0.2262, 0.5], ["Si", "8b", 0.2043, 0.0487, 0.0664], ["Si", "8b", 0.2061, 0.2887, 0.5673], ["O", "4a", 0, 0.1535, 0.6996], ["O", "4a", 0, 0.1945, 0.1996], ["O", "8b", 0.0925, 0.279, 0.5477], ["O", "8b", 0.0924, 0.0692, 0.0478], ["O", "8b", 0.2288, 0.0193, 0.3607], ["O", "8b", 0.2322, 0.3767, 0.4992], ["O", "8b", 0.2414, 0.2688, 0.8633]], "relaxed_in": "r²SCAN", "starting_structure": "a calculated one from the Materials Project"}, "values": {"net_doping_per_cm3": [1e+18, 1e+19, 1e+20, 1e+21], "seebeck_coefficient_microvolt_per_K": {"300 K": [-428, -235, -80, null], "600 K": [-517, -320, -140, null], "900 K": [-566, -368, -179, null]}, "seebeck_coefficient_with_scattering_by_density_of_states_microvolt_per_K": {"300 K": [-383, -194, -53, null], "600 K": [-470, -274, -101, null], "900 K": [-519, -322, -138, null]}, "seebeck_coefficient_by_axis_microvolt_per_K": {"a": {"300 K": [-428, -235, -80, null], "600 K": [-514, -318, -135, null], "900 K": [-558, -360, -168, null]}, "b": {"300 K": [-428, -235, -80, null], "600 K": [-516, -319, -138, null], "900 K": [-562, -365, -174, null]}, "c": {"300 K": [-428, -236, -81, null], "600 K": [-520, -323, -145, null], "900 K": [-575, -377, -191, null]}}, "conductivity_over_relaxation_time_1e18_per_ohm_m_s": {"300 K": [0.046, 0.46, 4.5, null], "600 K": [0.045, 0.45, 4.3, null], "900 K": [0.043, 0.43, 4.1, null]}, "conductivity_over_relaxation_time_by_axis_1e18_per_ohm_m_s": {"a": {"300 K": [0.044, 0.44, 4.3, null], "600 K": [0.043, 0.42, 4.1, null], "900 K": [0.04, 0.4, 3.8, null]}, "b": {"300 K": [0.045, 0.45, 4.3, null], "600 K": [0.043, 0.43, 4.2, null], "900 K": [0.041, 0.41, 3.9, null]}, "c": {"300 K": [0.05, 0.5, 4.8, null], "600 K": [0.049, 0.49, 4.8, null], "900 K": [0.048, 0.48, 4.7, null]}}, "fermi_level_above_the_conduction_band_bottom_eV": {"300 K": [-0.06, 0.0, 0.12, null], "600 K": [-0.18, -0.06, 0.11, null], "900 K": [-0.32, -0.14, 0.08, null]}, "conductivity_mass_in_electron_masses": {"300 K": [0.61, 0.61, 0.63, null], "600 K": [0.63, 0.63, 0.65, null], "900 K": [0.66, 0.66, 0.68, null]}, "seebeck_mass_in_electron_masses": {"300 K": [0.6, 0.6, 0.6, null], "600 K": [0.6, 0.6, 0.6, null], "900 K": [0.58, 0.58, 0.57, null]}, "highest_power_factor_over_relaxation_time_1e10_W_per_m_K2_s": {"300 K": 3.2, "600 K": 8.5, "900 K": 13}, "doping_at_that_power_factor_per_cm3": {"300 K": 4e+19, "600 K": 9e+19, "900 K": 1e+20}, "seebeck_coefficient_at_that_power_factor_microvolt_per_K": {"300 K": -136, "600 K": -145, "900 K": -158}, "gap_of_these_bands_eV": 6.48}, "ground_state": {"method": "r²SCAN", "program": "dft", "energy_above_hull_meV_per_atom": 13, "magnetic_order": "none"}, "notes_on_the_results": {"notes": ["The bands have a gap of 6.48 eV, against a gap of 6.48 eV without spin–orbit coupling.", "Within 0.3 eV of their bottom, the conduction bands have minima at Γ (one valley).", "The sums count the calculated bands' states within 1.2 eV of the band edges, with BoltzTraP2's limit on the Fermi function's argument (fd._FD_XMAX) set to 60. For the second set, our script finds the mean squared velocity at each energy in bins of 0.005 meV, on up to eight randomly shifted k-meshes.", "BoltzTraP2 interpolated the bands from 208 k-points that symmetry leaves distinct, and misses further points near the edges by about 1 meV. The crystal's lattice planes lie up to 10.9 Å apart, so each k-point near a band edge was put on a line of 12 across the zone, at right angles to those planes. As a check, the sums were repeated with lines of half as many, with other random shifts. That changes the given tables of Seebeck coefficients and conductivities by 1% or less, with a coefficient's size taken as at least 86 μV/K and at most 500.", "A null Seebeck coefficient at one doping is where the Fermi level would lie over 0.5 eV beyond the gap, which wasn't calculated.", "The remaining notes are on the crystal's structure and ground state.", "The crystal lies 13 meV per atom above another structure of this formula, a measured one (COD 9005017) in space group P3_221."]}, "run_times": {"this_property": ["r²SCAN+SOC single point with band energies, 3 runs (36 atoms, 16 k-points): from 34 s (bands at 20 k-points) to 1.7 min (bands at 51 k-points) on 16 vCPUs, summing to 3.0 min.", "r²SCAN+SOC single point with band energies (36 atoms, 16 k-points, bands at 154 k-points): 9.0 min on 16 vCPUs (Intel Xeon).", "BoltzTraP2, band interpolation and Boltzmann transport, 2 runs (36 atoms, 42 bands): 44 s (208 irreducible k-points) and 45 s (129 irreducible k-points) on 4 vCPUs (AMD EPYC).", "BoltzTraP2, band interpolation and search for valleys (36 atoms, 42 bands, 60 irreducible k-points): 3 s on 4 vCPUs (AMD EPYC).", "Together these used 3.3 vCPU-hours."]}}